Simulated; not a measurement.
{"formula": "BaNiRh2", "space_group": "R3m", "property": "band gap", "method": {"name": "HSE06, without phonons or spin–orbit coupling", "program": "dft", "known_error": "In our tests HSE06 closed several narrow gaps, of up to 0.3 eV, and an optical one of 0.75 eV. A zero can also be false where the real crystal has a lower symmetry."}, "notes": ["The remaining notes are on the crystal's structure and ground state.", "r²SCAN can give a metal moments that are too large, or that the real one lacks, and can choose the wrong order."], "caution": "The crystal's structure or ground state is in some doubt; see the notes after the results.", "values": {"band_gap_eV": 0.0}, "structure": {"cell": {"a": 4.328, "c": 16.472}, "sites": [["Ba", "3a", 0, 0, 0], ["Ni", "3a", 0, 0, 0.1809], ["Rh", "3a", 0, 0, 0.497], ["Rh", "3a", 0, 0, 0.8175]], "relaxed_in": "r²SCAN", "starting_structure": "a calculated one from the Alexandria database"}, "ground_state": {"method": "r²SCAN", "program": "dft", "energy_above_hull_meV_per_atom": 52, "band_gap_eV": 0.0, "magnetic_order": "antiferromagnetic", "kind_of_order_is_decided_in_this_method": false}, "notes_on_the_results": {"notes": ["The remaining notes are on the crystal's structure and ground state.", "The magnetic order is undecided, since the lowest states are too close to rank with confidence.", "The ground state leaves out spin–orbit coupling, which is strong on Rh, and can change or remove the moments, and with them the order and any gap."]}, "run_times": {"this_property": ["HSE06 single point with band energies (8 atoms, 100 k-points, bands at 8 k-points, spin-polarised): 12 min on 16 vCPUs (AMD EPYC).", "HSE06 single point (8 atoms, 100 k-points, spin-polarised): 5.9 min on 16 vCPUs (AMD EPYC).", "Together these used 4.9 vCPU-hours."]}}